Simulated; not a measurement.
{"series": "β-Hydride elimination from vinyl in Ti(vinyl)Z3, in the gas", "what_changes": "the ligand Z, which stays", "about": "These values are gathered from the members' own records, and the series may have further members that aren't given here. A pair of members is compared in the methods that have both. The methods disagree on it if two put it in opposite orders, each by more than any stated margin, and it's otherwise too close to tell if one is within that margin. Signs are counted likewise. A percentage is null where the mean size is within the margin. Agreement between methods doesn't show that they're right.", "quantities": [{"quantity": "the reaction's enthalpy at 298 K, in kJ/mol", "methods_and_checks": ["Single points, in Gaussian bases, on PBE0-D3(BJ) structures, with shared vibrational and spin–orbit terms. CCSD(T) is in a triple-zeta basis, with MP2's correction to quadruple zeta. A member may never have been made. The check that follows covers only the members that are marked as within it. On 16 measured enthalpies of reductive elimination (of H2, CH4, SiH4 or a halogen, mostly from groups 13 and 14), ωB97M-V is off by a mean of 11 kJ/mol (3.7%), and passes the marks that were set beforehand."], "members": [{"member": "Ti(vinyl)4 (Z = vinyl, vinyl)", "ωB97M-V": 162.9, "PBE0-D3(BJ)": 178.8, "r²SCAN-D4": 174.7, "ωB97M(2)": 147.4, "CCSD(T)": 153.1}, {"member": "Ti(vinyl)Cl3 (Z = Cl)", "ωB97M-V": 186.4, "PBE0-D3(BJ)": 214.0, "r²SCAN-D4": 210.8, "ωB97M(2)": 189.2, "CCSD(T)": 188.1}, {"member": "Ti(vinyl)(NMe2)3 (Z = NMe2, dimethylamido)", "ωB97M-V": 177.9, "PBE0-D3(BJ)": 201.1, "r²SCAN-D4": 194.2, "ωB97M(2)": 176.9, "CCSD(T)": 177.8}, {"member": "Ti(vinyl)(OMe)3 (Z = OMe, methoxo)", "ωB97M-V": 172.6, "PBE0-D3(BJ)": 196.6, "r²SCAN-D4": 192.0, "ωB97M(2)": 172.0, "CCSD(T)": 173.3}], "agreement": {"margin": 4.0, "all methods": {"on_each_member's_sign": {"agree": 4, "disagree": 0}, "on_each_pair's_order": {"agree": 5, "disagree": 0, "too_close_to_tell": 1}}, "PBE0-D3(BJ) against ωB97M-V": {"on_each_member's_sign": {"agree": 4, "disagree": 0}, "on_each_pair's_order": {"agree": 6, "disagree": 0}, "mean_difference": 22.7, "mean_absolute_difference_as_percent_of_the_mean_size": 13.0, "mean_absolute_difference_in_changes_between_members_as_percent_of_their_mean_size": 47.4}, "r²SCAN-D4 against ωB97M-V": {"on_each_member's_sign": {"agree": 4, "disagree": 0}, "on_each_pair's_order": {"agree": 5, "disagree": 0, "too_close_to_tell": 1}, "mean_difference": 18.0, "mean_absolute_difference_as_percent_of_the_mean_size": 10.3, "mean_absolute_difference_in_changes_between_members_as_percent_of_their_mean_size": 54.0}, "ωB97M(2) against ωB97M-V": {"on_each_member's_sign": {"agree": 4, "disagree": 0}, "on_each_pair's_order": {"agree": 6, "disagree": 0}, "mean_difference": -3.58, "mean_absolute_difference_as_percent_of_the_mean_size": 2.8, "mean_absolute_difference_in_changes_between_members_as_percent_of_their_mean_size": 73.0}, "CCSD(T) against ωB97M-V": {"on_each_member's_sign": {"agree": 4, "disagree": 0}, "on_each_pair's_order": {"agree": 6, "disagree": 0}, "mean_difference": -1.88, "mean_absolute_difference_as_percent_of_the_mean_size": 1.8, "mean_absolute_difference_in_changes_between_members_as_percent_of_their_mean_size": 46.6}}}, {"quantity": "the saddle point's enthalpy over the separate reactants at 298 K, in kJ/mol", "methods_and_checks": ["Single points, in Gaussian bases, on PBE0-D3(BJ) structures, with shared vibrational and spin–orbit terms. CCSD(T) is in a triple-zeta basis, with MP2's correction to quadruple zeta. A member may never have been made. The check that follows covers only the members that are marked as within it. A check on 9 measured activation energies (of β-hydride elimination from alkyls of B, Al and Ga, and of the decay of SiH4, Si2H6 and GeH4) missed its marks, as only 5 gave a saddle in PBE0. With ωB97M-V added for such saddles, 9 of the same cases give one, and ωB97M-V is off by a mean of 10 kJ/mol (6.3%), and most on Si2H6, whose saddle lies under its products. Its changes between like molecules are 83% off, and too few are clear for a verdict."], "members": [{"member": "Ti(vinyl)Cl3 (Z = Cl)", "note": "PBE0-D3(BJ) gave no saddle here that could be followed down to both sides, so for this barrier the structures and vibrations of the saddle and the reactants are ωB97M-V's. In enthalpy the saddle lies below the separate products, so parting those takes more than this barrier.", "ωB97M-V": 175.1, "PBE0-D3(BJ)": 190.6, "r²SCAN-D4": 189.3, "ωB97M(2)": 177.0, "CCSD(T)": 177.0}, {"member": "Ti(vinyl)(NMe2)3 (Z = NMe2, dimethylamido)", "ωB97M-V": 202.7, "PBE0-D3(BJ)": 209.1, "r²SCAN-D4": 200.8, "ωB97M(2)": 198.0, "CCSD(T)": 198.4}, {"member": "Ti(vinyl)(OMe)3 (Z = OMe, methoxo)", "ωB97M-V": 201.3, "PBE0-D3(BJ)": 212.6, "r²SCAN-D4": 203.6, "ωB97M(2)": 200.3, "CCSD(T)": 200.6}], "agreement": {"margin": 4.0, "all methods": {"on_each_member's_sign": {"agree": 3, "disagree": 0}, "on_each_pair's_order": {"agree": 2, "disagree": 0, "too_close_to_tell": 1}}, "PBE0-D3(BJ) against ωB97M-V": {"on_each_member's_sign": {"agree": 3, "disagree": 0}, "on_each_pair's_order": {"agree": 2, "disagree": 0, "too_close_to_tell": 1}, "mean_difference": 11.1, "mean_absolute_difference_as_percent_of_the_mean_size": 5.7, "mean_absolute_difference_in_changes_between_members_as_percent_of_their_mean_size": 33.0}, "r²SCAN-D4 against ωB97M-V": {"on_each_member's_sign": {"agree": 3, "disagree": 0}, "on_each_pair's_order": {"agree": 2, "disagree": 0, "too_close_to_tell": 1}, "mean_difference": 4.87, "mean_absolute_difference_as_percent_of_the_mean_size": 3.2, "mean_absolute_difference_in_changes_between_members_as_percent_of_their_mean_size": 58.3}, "ωB97M(2) against ωB97M-V": {"on_each_member's_sign": {"agree": 3, "disagree": 0}, "on_each_pair's_order": {"agree": 2, "disagree": 0, "too_close_to_tell": 1}, "mean_difference": -1.27, "mean_absolute_difference_as_percent_of_the_mean_size": 1.3, "mean_absolute_difference_in_changes_between_members_as_percent_of_their_mean_size": 23.9}, "CCSD(T) against ωB97M-V": {"on_each_member's_sign": {"agree": 3, "disagree": 0}, "on_each_pair's_order": {"agree": 2, "disagree": 0, "too_close_to_tell": 1}, "mean_difference": -1.03, "mean_absolute_difference_as_percent_of_the_mean_size": 1.2, "mean_absolute_difference_in_changes_between_members_as_percent_of_their_mean_size": 22.5}}}]}